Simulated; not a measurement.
{"formula": "Co3OF5", "space_group": "P2_1", "property": "refractive index and optical absorption", "method": {"name": "r²SCAN+U by independent particles, moved to HSE06's gap, without excitons, local fields, phonons or spin–orbit coupling", "program": "dft", "known_error": "We have no test on magnets, and in our tests on 54 other crystals with direct gaps over 1.2 eV, it missed the refractive index measured below the gap by 3% on average."}, "notes": ["In a magnet one shift for all transitions is crude, and those within an ion's own shell, which colour many such crystals, are missing.", "The onsets share the error of HSE06's gap. In our tests on 44 magnetic insulators of 3d metals, HSE06 missed the measured gap, mostly an edge of absorption, by 0.7 eV on average, and was usually too wide.", "Coordinates of k are in the reciprocal axes of the conventional cell.", "The remaining notes are on the crystal's structure and ground state.", "In our tests on five chlorides and bromides, the gap in r²SCAN with a U was up to 1.5 eV too narrow. We have tested no fluoride, whose gap may be several eV too narrow.", "r²SCAN+U can choose the wrong magnetic order, or give one to a crystal that really has none."], "values": {"refractive_index_at_long_wavelengths": 1.8, "electronic_permittivity": 3.24, "refractive_index_at_589_nm": 1.9, "refractive_index_at_589_nm_by_polarisation": {"at 38° from c": 1.74, "along b": 1.96, "at 36° from a": 2.0}, "birefringence_at_long_wavelengths": 0.162, "birefringence_at_589_nm": 0.254, "abbe_number": null, "onset_of_direct_absorption_at_1_per_μm_eV": 2.75, "onset_above_band_gap_eV": 0.01, "onset_of_direct_absorption_at_10_per_μm_eV": 3.03, "direct_absorption_at_589_nm_per_μm": 0, "efficiency_of_an_ideal_solar_cell_0.5_μm_thick_by_direct_absorption_percent": 7.7}, "structure": {"cell": {"a": 5.625, "b": 4.624, "c": 7.813, "beta": 92.5}, "sites": [["Co", "2a", 0.0777, -0.0101, 0.331], ["Co", "2a", 0.253, 0.5, 0.9905], ["Co", "2a", 0.3989, 0.9467, 0.6733], ["O", "2a", 0.217, 0.6891, 0.7617], ["F", "2a", 0.046, 0.7853, 0.1023], ["F", "2a", 0.1273, 0.1796, 0.564], ["F", "2a", 0.2898, 0.2907, 0.2295], ["F", "2a", 0.392, 0.77, 0.4302], ["F", "2a", 0.4501, 0.1827, 0.8925]], "relaxed_in": "r²SCAN+U (U = 2.3 eV on Co)", "starting_structure": "a calculated one from the Materials Project"}, "ground_state": {"method": "r²SCAN+U", "program": "dft", "energy_above_hull_meV_per_atom": 51, "magnetic_order": "antiferromagnetic"}, "notes_on_the_results": {"notes": ["Every transition is moved up by 1.16 eV, which makes the least direct gap 2.75 eV, as in HSE06. That is also its band gap, to within 0.02 eV.", "The transition across r²SCAN+U's least direct gap, at the zone-boundary point k = (0.5, 0, −0.5), is forbidden or nearly so: its Kane energy 2|p|²/m is under 0.01 eV. No transition at that point up to 3.0 eV higher has a mean Kane energy of 1 eV.", "The polarisations' onsets lie close together: their spread, from where one reaches 1 per μm to where all do, is 0.06 eV.", "Up to 10 eV, the mean ε₂, smoothed by 0.1 eV, has 7 peaks, of which the lowest in energy and the most prominent are 3.5 at 3.5 eV, 4.4 at 4.0 eV, 1.9 at 5.0 eV and 1.8 at 8.3 eV.", "The mean index rises by 0.1340 from 656 to 486 nm, for an Abbe number of 6.8, which doesn't count, since the crystal absorbs at or near those wavelengths.", "Sunlight (AM1.5G) offers 3.7 mA/cm² above the band gap of 2.73 eV, of which a film 500 nm thick on a mirror, with no reflection at its front, absorbs 3.4. With only the radiative loss of a perfect absorber with that gap, a film's efficiency would be 7.7%.", "The remaining notes are on the crystal's structure and ground state.", "Another structure of this formula, one from the Materials Project in space group Pmn2_1, lies 8 meV per atom below the crystal."]}, "run_times": {"this_property": ["HSE06 single point with band energies (18 atoms, 48 k-points, bands at 8 k-points, spin-polarised): 5.6 min on 16 vCPUs (Intel Xeon).", "r²SCAN+U single point with independent-particle optics (18 atoms, 196 k-points, 98-point k-mesh for the optics, 170 bands, k·p interpolation between the k-points, spin-polarised): 2.5 min on 16 vCPUs (Intel Xeon).", "r²SCAN+U single point with independent-particle optics (18 atoms, 196 k-points, 1 k-point for the optics, 55 empty bands, spin-polarised): 2.1 min on 16 vCPUs (AMD EPYC).", "Together these used 2.7 vCPU-hours."]}}